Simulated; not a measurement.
{"formula": "CuAgAuAl", "space_group": "F-43m", "property": "Mössbauer parameters", "of": {"nucleus": "197Au"}, "method": {"name": "r²SCAN", "program": "dft", "known_error": "In our tests on ten salts, and no alloy, its splittings missed the measured ones by 0.4 mm/s on average, and by as much where they were small."}, "notes": ["The parameters are for atoms at rest. They are calculated with harder PAW data than usual. Velocities are for the γ ray of 77.3 keV.", "The line was fitted to shifts from −1.47 to +2.45 mm/s, so one outside that range may be further off.", "The values leave out spin–orbit coupling."], "structure": {"cell": {"a": 6.221}, "sites": [["Cu", "4a", 0, 0, 0], ["Ag", "4c", 0.25, 0.25, 0.25], ["Au", "4d", 0.75, 0.75, 0.75], ["Al", "4b", 0.5, 0.5, 0.5]], "relaxed_in": "r²SCAN", "starting_structure": "a calculated one from the Alexandria database"}, "values": {"sites": {"Au": {"isomer_shift_mm_per_s": null, "quadrupole_splitting_mm_per_s": 0}}}, "ground_state": {"method": "r²SCAN", "program": "dft", "energy_above_hull_meV_per_atom": 61, "magnetic_order": "none"}, "notes_on_the_results": {"notes": ["At Au the isomer shift comes out as +2.98 mm/s.", "By Löwdin's projections, Au's d orbitals hold 9.65 electrons. These counts move charge from anions to cations, so they compare only between sites with like neighbours, and to about 0.03 electron.", "The isomer shift is against a source in Pt, from the density at the nucleus by a straight line that is fitted to the measured shifts of 12 sites. It misses those by nearly a fifth of their range, so the shift isn't given as a value."]}, "run_times": {"this_property": ["r²SCAN single point with electric field gradients, 2 runs (4 atoms, 800 eV cutoff): 43 s (19×19×19 k-mesh) and 67 s (26×26×26 k-mesh) on 4 vCPUs (AMD EPYC).", "r²SCAN single point (4 atoms, 15×15×15 k-mesh): 14 s on 4 vCPUs (AMD EPYC).", "Together these used 8.3 vCPU-minutes."]}}